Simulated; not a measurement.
{"formula": "HfNF", "space_group": "R-3m", "property": "spin–orbit splittings at the band edges", "method": {"name": "r²SCAN with spin–orbit coupling", "program": "dft", "known_error": "In our tests on 11 semiconductors with no atom heavier than tellurium, r²SCAN's split-off energies were typically 5% under the measured ones (in Carrier and Wei, arXiv:cond-mat/0403409), while its gaps are usually too narrow, and its spin splittings have had only one test against measurement (Sakano et al., arXiv:1205.3005)."}, "notes": ["The bands, and so the gap, were made self-consistent with spin–orbit coupling, with no atom moved.", "The crystal has an inversion, which with time reversal keeps every level twofold, so no band's spins are split.", "Coordinates of k are in the reciprocal axes of the conventional cell.", "The remaining notes are on the crystal's structure and ground state.", "The gap in r²SCAN is typically 20 to 30% too narrow, by our tests."], "values": {"r²SCAN_gap_without_the_coupling_eV": 2.85, "r²SCAN_gap_with_the_coupling_eV": 2.84, "valence_top_at": "near k = (0.33, 0.33, 0.5)", "conduction_bottom_at": "near k = (0.33, 0.33, 0.5)", "valence_spin_splitting_meV": 0, "valence_spin_splitting_coefficient_α_eV_Å": 0, "conduction_spin_splitting_meV": 0, "conduction_spin_splitting_coefficient_α_eV_Å": 0}, "structure": {"cell": {"a": 3.622, "c": 18.231}, "sites": [["Hf", "6c", 0, 0, 0.2362], ["N", "6c", 0, 0, 0.1193], ["F", "6c", 0, 0, 0.3662]], "relaxed_in": "r²SCAN", "starting_structure": "a calculated one from the Alexandria database"}, "ground_state": {"method": "r²SCAN", "program": "dft", "energy_above_hull_meV_per_atom": 51, "magnetic_order": "none"}, "notes_on_the_results": {"notes": ["Without the coupling, neither edge is a threefold level that lies clear of the other bands, so no split-off energy is given.", "The remaining notes are on the crystal's structure and ground state.", "The crystal lies 51 meV per atom above another structure of this formula, one built by analogy with a form of ZrNF, in space group P2_1/c."]}, "run_times": {"this_property": ["r²SCAN+SOC single point with band energies (6 atoms, 196 k-points, with a search for the band edges over many further k-points): 6 s on 16 vCPUs (AMD EPYC)."]}}